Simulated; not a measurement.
{"step": "MoO2(acac)2* → MoO2(CH3C(O)CC(CH3)O)(acac)* + H*", "covered_by": "Al*, 25 in the cell, or 14.3 a nm²", "abbreviations": {"acac": "acetylacetonate, C5H7O2"}, "face": "Mo(110)", "about": "Part of a network of reactions for the thermal atomic layer deposition of Mo on itself. The slab was cut from the crystal at rev-vdW-DF2's lattice (a = 3.149 Å), and is 6.7 Å thick, with its lowest 50% of atoms held. In rev-vdW-DF2's tests of this slab with Cl, CO and an adatom, a finer k-mesh than the energies' moved an energy of adsorption by up to 0.03 eV (1.5%), a wider cell (where the site was the same) by 0.02 eV (0.8%), and more held layers by 0.02 eV (0.9%), where the percentages are of those energies' mean size. ", "method": "Plane-wave PAW DFT in our DFT code. rev-vdW-DF2 made the structures and vibrations, from starts that learned potentials proposed, and r²SCAN+rVV10, optB88-vdW and RPBE are single points on those structures. optB88-vdW is close kin to rev-vdW-DF2, so their agreement shows little. RPBE has no dispersion, so it binds large fragments too weakly, to the slab and to each other. A star marks what is adsorbed. Energies are electronic, with no zero-point energy unless they say so. PET-MAD ran with D3 dispersion. The slab is Mo100, with its lowest 50 atoms held, in a cell of 1.75 nm² by 30 Å, with a dipole correction. Its k-mesh is 2×2 shifted for structures and 3×3 for energies, which are extrapolated from a Gaussian smearing of 0.2 eV. Each energy had a search for lower electronic states. rev-vdW-DF2's also tested for a magnet, and the other methods have spin only where it found one. In a bond or a structure the slab's atoms are marked (s) and the layer's (l), and z is from the slab's highest atom under the layer alone. Atoms count as bonded within 1.22 times the sum of their covalent radii plus 0.1 Å, and hollows of different stacking aren't told apart. Wavenumbers are with the slab held still, so by the reduced mass the stretch of a bond to one of its atoms is too low, by up to about half where that atom is much the lighter. The layer is held still too, so the stretch of a heavy atom's bond to one of its light atoms can be several times too low. The layer serves as the surface. Its atoms stay near their places in the lowest arrangement found in which all touch the slab, and none of the slab's moves by over about 1.8 Å. Each energy is taken against that layer alone. Whatever the equation names is added to the whole layer. Whether such a layer would form, or last at a process's temperature, isn't tested here. Each reactant and product is at its lowest found, in a cell of its own with the whole layer.", "the_layer_alone_in_rev-vdW-DF2": {"copies_by_their_bonds": {"Al to 3 Mo": 25}, "contacts_of_bonding_length_between_copies": {"Al–Al": 75}}, "search": "The learned potential PET-MAD began 18 scans and 40 guesses with the bonds half made, and refined the lowest. DFT tried 1 of its lowest paths, and a lower one may exist. Moves between sites are taken to be faster than the step.", "known_errors": ["Against 15 barriers of small molecules on Ru, Rh, Ir and NiAl, derived from measurements (three are those of functionals that match molecular beams, one of them RPBE), the mean absolute error was 0.41 eV (46% of the mean size) in rev-vdW-DF2, 0.50 (55%) in r²SCAN+rVV10, 0.35 (39%) in optB88-vdW and 0.16 (18%) in RPBE. On average rev-vdW-DF2 put the 7 from the gas 0.56 eV (77%) too low, the 5 splittings on the surface 0.29 eV (31%) too low and the 3 recombinations 0.28 eV (22%) too high. In rev-vdW-DF2, 29 differences between them of over 0.2 eV (0.87 on average) were 58% off, and 86% had the right sign. So rev-vdW-DF2 missed our pass mark (0.2 eV and 25%, with differences under 50% off and 85% right in sign). RPBE met it. Trends between faces are barely tested. No measured case had a halogen, a precursor or a large ligand, or was on Mo or a silicide.", "In all 26 whole reactions that were checked against tabulated enthalpies (of metal halides, carbonyls and RuO₄), all four methods put the way from the gaseous precursor to the film too far uphill, by a mean 1.6 to 1.9 eV a molecule (47% to 57% of the mean size). Their spread doesn't show this error, and how it's shared among the steps is unknown.", "That check is of clean faces. Among spectators only two values were checked, water's binding among O on Ru and CO's barrier to burning among O on Rh (with 0.44 of a layer, against the measured 0.5), and the mean absolute error was 0.18 eV (20% of the mean size) in rev-vdW-DF2, 0.33 (37%) in r²SCAN+rVV10, 0.18 (21%) in optB88-vdW and 0.27 (30%) in RPBE. These are too few for a pass.", "A lower arrangement may exist. A fragment that is no step's reactant has seldom had such a start.", "Of 161 random states and tops on covered faces, a search twice as long from another seed found one lower by over 0.1 eV for 29 (18%), by 1.12 eV at most, and only a higher one for 25. It found one for 1 of the 2 that had none.", "In 14 random cases with no spin in the narrower cells, VASP's r²SCAN+rVV10 gave the saddles' heights over their two ends within 0.008 eV of this program's on average (1.0% of their mean size), and 0.04 eV at worst."], "outcome": "The top is a saddle that was converged on DFT's forces, with a negative curvature along its mode. DFT relaxations from its two sides gave the structures before and after it. Those could stop at 0.05 eV/Å, so either may be a shelf and no true minimum.", "top_above_the_reactants_eV": {"covered": {"rev-vdW-DF2": 1.0, "r²SCAN+rVV10": 1.22, "optB88-vdW": 1.11, "RPBE": 0.91, "range": "0.31 eV, 29% of their mean size (0.22 eV without RPBE)"}, "clean": {"r²SCAN+rVV10": 0.68, "optB88-vdW": 0.68, "RPBE": 0.7}}, "top_above_the_free_molecule_eV": {"covered": {"rev-vdW-DF2": -4.09, "r²SCAN+rVV10": -4.78, "optB88-vdW": -4.29, "RPBE": -1.28, "range": "3.50 eV, 97% of their mean size (0.69 eV without RPBE)", "signs": "agree"}, "clean": {"rev-vdW-DF2": -5.41, "r²SCAN+rVV10": -5.99, "optB88-vdW": -5.27, "RPBE": -2.04}}, "rise_of_the_top_from_the_clean_face_eV": {"rev-vdW-DF2": 1.32, "r²SCAN+rVV10": 1.2, "optB88-vdW": 0.98, "RPBE": 0.75, "range": "0.57 eV, 54% of their mean size (0.34 eV without RPBE)", "signs": "agree"}, "rates": {"about": "By transition-state theory, at kT/h over the highest in free energy of the top and the two sides, with no tunnelling, diffusion or count of equivalent paths. Where two fragments meet, a constant is per site, and is to be multiplied by both coverages. The adsorbate's atoms vibrate harmonically on a rigid slab, with imaginary modes and those under 50 cm⁻¹ raised to that, which understates the entropy of what is loosely bound. They leave out the layer's own vibrations and the entropy of its arrangements. The products apart have no energy here, so no rise to them is counted.", "°C": [200, 300, 400], "forward": {"rev-vdW-DF2_zero_point_change_to_the_top_eV": -0.16, "rev-vdW-DF2_prefactor_over_the_top_at_300_°C_per_s": "2.1e+13", "log10_rate_constant_per_s": {"rev-vdW-DF2": [4.4, 6.0, 7.2], "r²SCAN+rVV10": [2.0, 4.1, 5.5], "optB88-vdW": [3.2, 5.0, 6.3], "RPBE": [5.3, 6.8, 7.8], "range": [3.3, 2.7, 2.3], "range_without_RPBE": [2.4, 1.9, 1.7]}}, "from_the_gas": {"about": "Of an ideal gas that is trapped at every collision, and then either leaves or takes this step, on 15 sites a nm².", "collisions_per_site_and_s_at_10_Pa": [4500.0, 4100.0, 3700.0], "log10_chance_per_collision": {"rev-vdW-DF2": [0.0, 0.0, 0.0], "r²SCAN+rVV10": [0.0, 0.0, 0.0], "optB88-vdW": [0.0, 0.0, 0.0], "RPBE": [0.0, 0.0, 0.0], "range": [0.0, 0.0, 0.0], "range_without_RPBE": [0.0, 0.0, 0.0]}}}, "in_rev-vdW-DF2": {"apart": {"MoO2(acac)2*": "Mo to 2 Al; C to 1 Al (×2); O to 2 Al (×3); O to 1 Al"}, "along_the_path": {"before": {"eV_against_the_top_on_the_structures_mesh": -0.57, "parting_C8–H9_Å": 1.11, "bonded": "Mo to 1 Al; O to 2 Al; C to 1 Al; O to 1 Al; O to 3 Al (×2)"}, "top": {"eV_against_the_top_on_the_structures_mesh": 0.0, "parting_C8–H9_Å": 1.42, "bonded": "Mo to 2 Al; O to 2 Al (×3); C to 1 Al; H to 1 Al; O to 1 Al"}, "after": {"eV_against_the_top_on_the_structures_mesh": -1.83, "parting_C8–H9_Å": 3.22, "bonded": "Mo to 1 Al; O to 2 Al (×2); C to 2 Al; H to 2 Al; O to 3 Al (×2)"}}, "at_the_top": {"bonds_to_the_slab_Å": {"Mo1–Al(l)": [2.84, 3.31], "O7–Al(l)": [1.88, 1.98], "C8–Al(l)": [2.0], "H9–Al(l)": [1.8], "O15–Al(l)": [1.87], "O30–Al(l)": [1.8, 1.81], "O31–Al(l)": [1.87, 1.88]}, "own_bonds_Å": {"Mo1–C6": 2.32, "C2–C6": 1.51, "C6–O7": 1.43, "Mo1–C8": 2.4, "C6–C8": 1.46, "Mo1–C10": 2.11, "C8–C10": 1.48, "C10–C11": 1.5, "Mo1–O15": 2.32, "C10–O15": 1.4, "C16–C20": 1.5, "Mo1–O21": 2.05, "C20–O21": 1.29, "C20–C22": 1.4, "C22–C24": 1.4, "C24–C25": 1.5, "Mo1–O29": 2.04, "C24–O29": 1.29, "Mo1–O30": 2.18, "Mo1–O31": 2.01}, "bader_charge_e": -4.77, "bader_charges_e": {"Mo1": 1.85, "C2": 0.04, "C6": 0.29, "O7": -1.44, "C8": -0.65, "C10": 0.33, "C11": 0.04, "O15": -1.28, "C16": 0.02, "C20": 0.73, "O21": -1.11, "C22": -0.04, "C24": 0.73, "C25": 0.02, "O29": -1.11, "O30": -1.59, "O31": -1.5}, "work_function_eV": {"the_layer_alone": 4.58, "with_it": 3.32}, "wavenumbers_cm-1": "723i 41 55 60 74 90 102 104 125 132 152 164 171 175 179 184 197 222 244 246 259 273 291 304 319 329 351 379 414 424 444 448 481 493 525 532 535 551 583 591 630 633 649 663 752 786 805 849 931 938 943 986 1001 1004 1004 1010 1017 1019 1076 1097 1174 1179 1246 1271 1282 1340 1347 1348 1350 1359 1414 1417 1419 1420 1423 1428 1432 1435 1508 1522 2898 2906 2952 2956 2984 2995 3005 3009 3019 3042 3054 3055 3116", "structure_Å": "Mo1 0.00 0.00 4.75; C2 2.33 -1.81 5.93; H3 3.40 -2.07 5.89; H4 2.19 -1.03 6.69; H5 1.77 -2.71 6.24; C6 1.86 -1.37 4.57; O7 1.86 -2.49 3.67; C8 2.24 -0.12 3.92; H9 3.64 -0.06 3.68; C10 1.83 1.05 4.73; C11 2.66 1.66 5.82; H12 2.06 2.33 6.44; H13 3.48 2.24 5.35; H14 3.14 0.89 6.45; O15 1.03 1.95 4.03; C16 -1.23 2.34 8.21; H17 -0.27 2.76 8.52; H18 -1.72 3.10 7.57; H19 -1.85 2.15 9.09; C20 -1.00 1.10 7.39; O21 -0.29 1.28 6.33; C22 -1.52 -0.14 7.79; H23 -2.09 -0.16 8.72; C24 -1.34 -1.34 7.11; C25 -1.89 -2.63 7.65; H26 -2.57 -3.07 6.90; H27 -2.43 -2.49 8.59; H28 -1.07 -3.35 7.79; O29 -0.70 -1.47 5.99; O30 -0.56 -1.60 3.39; O31 -1.38 0.78 3.52; Al(l) -0.98 -0.39 2.11; Al(l) 1.79 -0.07 1.98; Al(l) 0.33 -2.88 2.48; Al(l) 3.01 -2.66 2.20; Al(l) 4.64 -0.19 2.18; Al(l) 1.23 2.55 2.26; Al(l) -1.64 2.20 2.33"}}, "doubts": ["Some of these results are doubtful; see the notes after them."], "notes_on_the_results": {"doubts": ["In rev-vdW-DF2 1 of 4 starts of MoO2(acac)2* on the clean face didn't stay as they were. The lowest of those became MoO(acac)2* + O*, 0.04 eV below the given state, which may be short-lived."]}, "run_times": ["a search for a fragment's layers with the learned potential PET-MAD (129 atoms): 884 s on 16 vCPUs (AMD EPYC).", "anneals by molecular dynamics, and relaxations with a learned potential, and not DFT (125 atoms): 42 s on one shared H100.", "relaxations with a learned potential, and not DFT (125 atoms): 1 s on one shared H100.", "rev-vdW-DF2 relaxation of a slab in our DFT code (125 atoms): 83 s on 16 vCPUs (AMD EPYC).", "rev-vdW-DF2 single point on a slab in our DFT code, with a search for lower electronic states, 2 runs (125 atoms): 73 to 883 s each on 16 vCPUs (AMD EPYC, Intel Xeon).", "a search for a fragment's poses with the learned potential PET-MAD (156 atoms): 4,130 s on 16 vCPUs (Intel Xeon).", "a search for a step's saddles with the learned potential PET-MAD (156 atoms): 1,172 s on 16 vCPUs (AMD EPYC).", "a run of our DFT code that needed more memory, 8 runs (125 to 156 atoms): 418 to 3,013 s each on 16 vCPUs (AMD EPYC, Intel Xeon).", "rev-vdW-DF2 search for a saddle and its ends in our DFT code, with the learned potential PET-MAD choosing the steps (156 atoms): 5,918 s on 32 vCPUs (AMD EPYC).", "rev-vdW-DF2 single point on a slab in our DFT code, with a search for lower electronic states, 2 runs (125 to 156 atoms): 346 to 373 s each on 32 vCPUs (AMD EPYC).", "r²SCAN+rVV10 single point on a slab in our DFT code, with a search for lower electronic states, 2 runs (125 to 156 atoms): 410 to 525 s each on 16 vCPUs (AMD EPYC).", "optB88-vdW single point on a slab in our DFT code, with a search for lower electronic states, 2 runs (125 to 156 atoms): 104 to 173 s each on 16 vCPUs (AMD EPYC).", "RPBE single point on a slab in our DFT code, with a search for lower electronic states, 2 runs (125 to 156 atoms): 160 to 164 s each on 16 vCPUs (AMD EPYC, Intel Xeon).", "rev-vdW-DF2 force constants of an adsorbate by finite differences in our DFT code, 6 runs (156 atoms): 1,449 to 2,371 s each on 32 vCPUs (AMD EPYC, Intel Xeon)."]}